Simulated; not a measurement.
{"formula": "SrYAuTeSe2", "space_group": "Cmcm", "property": "orbital make-up of the electronic states", "method": {"name": "r²SCAN+rVV10, with Löwdin's projections of the states", "program": "our DFT code", "known_error": "In our tests on 61 crystals, our DFT code and VASP agreed within 0.05 eV on a centre and 1 point on a share nine times in ten, but another choice of orbitals often changes a share by 10 to 60% of itself, and typically moves a centre by 0.1 eV, or by 0.3 for an early metal's d and 0.7 for a metal's p."}, "notes": ["Our DFT code projects the states on free atoms' orbitals, made orthogonal by Löwdin's method, and our own script averages over energy, so counts and shares are approximate.", "A shell's centre is the mean energy of the middle 80% of its filled states, over all its element's atoms, and its marks are the means around their 10% and 90% points. Its count includes its share of the bonds, so a formally empty shell has one too.", "Energies are from the valence-band top, and states are counted down to −12 eV, or −17 for Y 4d, Te 5s, Te 5p and Se 4p. A shell may have gaps between its marks, so its centre is a mean and needn't be a level. Weight in a distant band can pull a mark far out, and the centre too.", "The shares of the highest filled and the lowest empty state are means over any states that are degenerate with them. Those within 0.3 eV can differ, since a flatter band nearby can outweigh that state.", "The rest of the states lies in shells that aren't named, such as most elements' outer s, or in no orbital, as between the atoms. Most metals' empty p shells aren't projected on, so their neighbours' counts and shares take in part of that weight.", "The empty d shell of Sr is projected on for the shares, and not for the counts.", "The d shells of Sr and Y are wide enough to take in part of the neighbours' states, so their weight in the filled states can be too high.", "These states are calculated without spin–orbit coupling, which would split Au 5d, Se 4p and Te 5p.", "The remaining notes are on the crystal's structure and ground state.", "Without spin–orbit coupling, a narrow gap in r²SCAN+rVV10 of a compound of Sb, Te, Hg or Tl can be too wide as well as too narrow."], "structure": {"cell": {"a": 4.162, "b": 14.205, "c": 11.111}, "sites": [["Sr", "4c", 0, 0.2188, 0.25], ["Y", "4a", 0, 0, 0], ["Au", "4c", 0, 0.5288, 0.25], ["Te", "4c", 0, 0.8999, 0.25], ["Se", "8f", 0, 0.3648, 0.559]], "relaxed_in": "r²SCAN+rVV10", "starting_structure": "a calculated one from the Open Quantum Materials Database"}, "values": {"filled_shells": {"Y 4d": {"electrons_per_atom": 1.9, "centre_eV": null, "lower_mark_eV": null, "upper_mark_eV": -1.4}, "Au 5d": {"electrons_per_atom": 9.7, "centre_eV": -4.45, "lower_mark_eV": -5.3, "upper_mark_eV": -1.9}, "Te 5s": {"electrons_per_atom": 1.8, "centre_eV": -11.48, "lower_mark_eV": -11.7, "upper_mark_eV": -8.5}, "Te 5p": {"electrons_per_atom": 4.8, "centre_eV": -2.81, "lower_mark_eV": -5.3, "upper_mark_eV": -0.8}, "Se 4p": {"electrons_per_atom": 4.9, "centre_eV": -2.97, "lower_mark_eV": -5.1, "upper_mark_eV": -1.3}}, "shares_within_0.3_eV_of_the_valence_band_top_percent": {"Te 5p": 54, "Se 4p": 21, "Au 5d": 16, "Sr 4d": 5, "Y 4d": 2, "the rest": 2}, "shares_within_0.3_eV_of_the_conduction_band_bottom_percent": {"Y 4d": 60, "Sr 4d": 23, "Se 4p": 5, "Au 5d": 2, "Te 5p": 1, "the rest": 8}, "shares_of_the_highest_filled_state_percent": {"Te 5p": 66, "Au 5d": 17, "Se 4p": 11, "Sr 4d": 4, "the rest": 2}, "shares_of_the_lowest_empty_state_percent": {"Y 4d": 56, "Sr 4d": 27, "Au 5d": 3, "Se 4p": 3, "Te 5s": 1, "the rest": 9}}, "ground_state": {"method": "r²SCAN+rVV10", "program": "our DFT code", "energy_above_hull_meV_per_atom": 110, "magnetic_order": "none"}, "notes_on_the_results": {"notes": ["Part of Y 4d lies far down, among the s bands, which pull its lower mark down to −10.5 eV, and can pull its centre too, which comes out at −3.52 eV, so neither is given as a value."]}, "run_times": {"this_property": ["Our DFT code, r²SCAN+rVV10 single point with density of states, 2 runs (12 atoms, 147 k-points, 980-point k-mesh for the density of states): 45 to 49 s each on 16 vCPUs (AMD EPYC).", "Of these, the runs added for the analysis of the shells (methods run: r²SCAN+rVV10) used 13 vCPU-minutes.", "Of these, the runs added for the analysis of the band edges (methods run: r²SCAN+rVV10) used 12 vCPU-minutes.", "A calculation may also rest on runs that weren't added for it."]}}